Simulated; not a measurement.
{"material": "ErH₂ on ZnO(0001)", "family": "contacts to zinc oxide and gallium oxide", "design": {"semiconductor": "ZnO", "face": "(0001)", "contact": "ErH2"}, "name": "ErH₂ on ZnO(0001)", "semiconductor": "ZnO", "semiconductor_face": "(0001)", "contact": "ErH2", "contact_structure": "relaxed from COD 9009012", "contact_space_group": "Fm-3m", "spin": "none, so any magnetic order is left out", "terminating_element": null, "segregated_element": null, "method": "Periodic cells of alternating semiconductor and contact, each with two interfaces and its own orientation of the contact, which takes the strain. The learned potential PET-MAD chose each cell's endings and arrangement. Our DFT code then relaxed all but the semiconductor's middle in r²SCAN (PAW, 480 eV). A barrier joins r²SCAN's Fermi level to the bulk's HSE06 band edges through the electrostatic potential in that middle, with spin–orbit coupling in the valence edge. It is the named face's, and the interface energy is the mean of that face's and the opposite one's. The interface energy is against the bulk semiconductor and the strained contact, whose strain energy is the learned potential's, at the chemical potentials given, which are in the middle of any range that is left free, and against the pure element for any added atoms. That with no reservoir has each cell at the potentials that favour it least, of those that the two crystals allow. A relaxation has settled once its forces are under 0.12 eV/Å and the next step promises under 0.03 eV, or once they are under 0.35 eV/Å and two steps have gained under 0.03 eV.", "check_against_measurements": {"summary": "This method failed its comparison with measurements on such contacts. Against published electron barriers of 28 contacts on ZnO and β-Ga₂O₃, it was 0.57 eV off (root mean square), and 0.28 eV too low on average. The difference between two contacts was 0.75 eV off, which is worse than the 0.25 eV of predicting none, as it makes barriers vary with the metal far more than measured ones do. Compounds and interface energies are unchecked. That comparison came before the search was made to favour stoichiometric faces, and a rerun of most of its cases was still worse than predicting none. The calculated gaps of ZnO and β-Ga₂O₃ are only 2.50 and 4.19 eV, against a measured 3.35 (as quoted in Allen's thesis, University of Canterbury, 2008) and 4.88 (as quoted by Mock et al., Physical Review B 96, 245205, 2017), so hole barriers are probably too low. So these values are this method's, and aren't known to be a real contact's.", "properties": {}}, "known_limit": "Where our DFT code holds a lanthanide's 4f shell in the core, it uses pslibrary's PAW files with an added f projector. That projector was set by agreement with VASP, so a repeat in VASP isn't wholly independent.", "notes": ["on this polar face the barrier is rough, as the potential's slope in the semiconductor's middle is followed in a straight line to the face", "the 4f electrons of Er are held in the core, as for a trivalent atom", "every interface is clean and at 0 K; the search lets the outer 3 to 4 Å of each crystal mix, which for a reactive metal can take up most or all of the contact, as that may be only 11 Å thick", "the search is short and can miss the lowest arrangement, and the barriers have no image lowering or band bending", "the k-mesh is shifted to leave out the zone's centre, so states at a band's very edge aren't sampled; a negative barrier means that the Fermi level lies in the band, and its size is rough", "VASP supplied the band edges' small steps from the k-mesh to the true extrema, and the spin–orbit shift", "the learned potential was given Y in place of Er", "in choosing the cells, any more or less O than a stoichiometric face has was priced at whichever end of the semiconductor's range of chemical potentials favours it least", "the search could add or remove outer atoms, so the element that meets the contact needn't be the one that usually ends this face"], "caution": "Some of these results are doubtful; see the notes after them.", "electron_barrier_eV": -1.02, "hole_barrier_eV": 3.52, "hse06_band_gap_eV": 2.5, "interface_energy_J_per_m2": -5.66, "interface_energy_with_no_reservoir_J_per_m2": -2.2, "values_are": "means over the cells", "cells_without_a_result": 0, "barrier_standard_error_eV": 0.27, "barrier_standard_error_is": "from the 0.27 eV by which such a contact's cells usually scatter", "chemical_potentials_against_the_elements_eV": {"Zn": -1.64, "O": -1.64, "Er": -1.21, "H": -0.61}, "cells": [{"contact_face": "(111)", "contact_strains_percent": [3.7, 3.7], "area_angstrom2": 36.3, "formula": "H23Er15O39Zn32", "electron_barrier_eV": -1.02, "hole_barrier_eV": 3.52, "interface_energy_J_per_m2": -5.66, "rough_electron_barrier_at_the_opposite_face_eV": 0.48, "depth_of_the_deepest_atom_whose_bonding_differs_from_the_bulks_angstrom": 5.2, "k_mesh": [6, 6, 1], "largest_force_eV_per_angstrom": 0.104, "relaxation_settled": true, "thickest_mixed_layer_angstrom": 2.7, "contact_atoms": 38, "contact_atoms_over_3.6_angstrom_from_the_semiconductors": 12, "structure_from_the_learned_potential": {"lattice_angstrom": [[6.478, 0.0, 0.0], [-3.239, 5.61, 0.0], [0.761, 0.245, 36.061]], "species": ["Er", "Er", "Er", "H", "H", "H", "H", "H", "O", "O", "O", "Er", "Er", "Er", "O", "O", "Zn", "Zn", "Zn", "Zn", "O", "O", "O", "O", "Zn", "Zn", "Zn", "Zn", "O", "O", "O", "O", "Zn", "Zn", "Zn", "Zn", "O", "O", "O", "O", "Zn", "Zn", "Zn", "Zn", "O", "O", "O", "O", "Zn", "Zn", "Zn", "Zn", "O", "O", "O", "O", "Zn", "Zn", "Zn", "Zn", "O", "O", "O", "O", "Zn", "Zn", "Zn", "Zn", "Zn", "Zn", "O", "Zn", "O", "O", "O", "Zn", "O", "O", "O", "Er", "Er", "Er", "O", "H", "H", "O", "O", "H", "Er", "Er", "Er", "H", "H", "H", "H", "H", "H", "H", "H", "H", "Er", "Er", "Er", "H", "H", "H", "H", "H", "H"], "cartesian_positions_angstrom": [[0.078, 5.171, -15.621], [3.323, 3.432, -15.625], [-0.05, 1.508, -15.613], [-2.099, 5.285, -15.174], [1.147, 3.326, -15.197], [4.302, 1.496, -15.22], [-1.035, 3.367, -14.596], [2.198, 5.234, -14.584], [3.167, 3.156, -13.388], [-0.08, 5.422, -13.372], [0.27, 1.516, -13.363], [1.048, 3.55, -12.75], [-2.243, 5.079, -12.753], [4.556, 1.477, -12.673], [2.244, 5.285, -11.65], [-1.111, 3.285, -11.451], [2.552, 1.714, -10.107], [0.145, 2.479, -10.061], [-1.176, 4.966, -10.058], [1.904, 4.28, -10.026], [-0.044, 1.897, -8.218], [3.152, 1.856, -8.188], [1.69, 4.705, -8.146], [-1.573, 4.622, -8.164], [0.074, 0.035, -7.533], [4.77, 2.762, -7.526], [0.047, 5.614, -7.491], [1.583, 2.824, -7.445], [0.02, 0.01, -5.573], [4.842, 2.795, -5.566], [0.009, 5.606, -5.543], [1.607, 2.812, -5.514], [1.642, 4.692, -4.89], [3.23, 1.864, -4.887], [-1.614, 4.664, -4.9], [-0.02, 1.869, -4.89], [1.619, 4.675, -2.929], [3.239, 1.87, -2.929], [-1.619, 4.675, -2.929], [0.0, 1.87, -2.929], [0.0, 0.0, -2.296], [4.858, 2.805, -2.296], [0.0, 5.61, -2.296], [1.619, 2.805, -2.296], [0.0, 0.0, -0.316], [4.858, 2.805, -0.316], [0.0, 5.61, -0.316], [1.619, 2.805, -0.316], [1.619, 4.675, 0.316], [3.239, 1.87, 0.316], [-1.619, 4.675, 0.316], [0.0, 1.87, 0.316], [1.619, 4.675, 2.296], [3.239, 1.87, 2.296], [-1.619, 4.675, 2.296], [0.0, 1.87, 2.296], [0.0, 0.0, 2.929], [4.858, 2.805, 2.929], [0.0, 5.61, 2.929], [1.619, 2.805, 2.929], [0.018, -0.025, 4.942], [4.861, 2.796, 4.924], [-0.016, 5.611, 4.909], [1.586, 2.827, 4.925], [1.609, 4.712, 5.501], [3.252, 1.887, 5.579], [-1.612, 4.642, 5.583], [-0.028, 1.836, 5.527], [1.923, 2.715, 7.477], [3.263, 0.52, 7.641], [-1.476, 4.703, 7.61], [-1.183, 2.922, 8.383], [1.573, 4.687, 7.604], [0.155, 1.803, 7.567], [4.029, 1.554, 9.275], [3.295, 5.527, 8.198], [3.162, 5.243, 10.178], [-0.557, 3.387, 10.347], [2.619, 0.873, 11.578], [0.811, 5.209, 10.54], [3.704, 3.05, 10.862], [0.595, 1.552, 11.182], [1.738, 3.59, 11.838], [5.056, 1.306, 12.006], [-1.147, 3.791, 12.45], [4.534, 3.716, 13.019], [0.681, 1.654, 13.451], [0.768, 5.479, 13.679], [1.777, 3.56, 13.954], [5.151, 1.7, 14.222], [-1.32, 5.621, 14.265], [-0.158, 3.532, 14.945], [2.815, 5.382, 14.872], [3.017, 1.95, 14.828], [4.425, 4.204, 15.892], [0.089, 5.571, 15.977], [1.149, 1.141, 16.0], [5.122, 1.733, 16.504], [1.883, 3.609, 16.517], [-1.369, 5.468, 17.987], [-0.318, 3.725, 17.209], [3.076, 5.449, 17.208], [2.88, 1.654, 17.286], [0.945, 5.507, 18.085], [0.731, 1.863, 18.092], [3.968, 3.459, 18.094], [-0.289, 3.644, 19.386], [2.987, 5.468, 19.384], [2.933, 1.712, 19.596]]}, "structure_relaxed_in_r2scan": {"lattice_angstrom": [[6.478, 0.0, 0.0], [-3.239, 5.61, 0.0], [0.767, 0.329, 35.821]], "species": ["Er", "Er", "Er", "H", "H", "H", "H", "H", "O", "O", "O", "Er", "Er", "Er", "O", "O", "Zn", "Zn", "Zn", "Zn", "O", "O", "O", "O", "Zn", "Zn", "Zn", "Zn", "O", "O", "O", "O", "Zn", "Zn", "Zn", "Zn", "O", "O", "O", "O", "Zn", "Zn", "Zn", "Zn", "O", "O", "O", "O", "Zn", "Zn", "Zn", "Zn", "O", "O", "O", "O", "Zn", "Zn", "Zn", "Zn", "O", "O", "O", "O", "Zn", "Zn", "Zn", "Zn", "Zn", "Zn", "O", "Zn", "O", "O", "O", "Zn", "O", "O", "O", "Er", "Er", "Er", "O", "H", "H", "O", "O", "H", "Er", "Er", "Er", "H", "H", "H", "H", "H", "H", "H", "H", "H", "Er", "Er", "Er", "H", "H", "H", "H", "H", "H"], "cartesian_positions_angstrom": [[0.041, 5.06, -15.594], [3.275, 3.327, -15.563], [-0.09, 1.393, -15.58], [-2.161, 5.129, -15.257], [1.1, 3.222, -15.251], [4.266, 1.392, -15.253], [-1.046, 3.201, -14.624], [2.103, 5.13, -14.676], [3.128, 3.055, -13.441], [-0.196, 5.35, -13.476], [0.314, 1.34, -13.462], [0.946, 3.483, -12.846], [-2.292, 4.926, -12.671], [4.557, 1.369, -12.779], [2.07, 5.155, -11.913], [-0.964, 3.082, -11.675], [2.679, 1.678, -10.094], [0.264, 2.658, -10.103], [-1.773, 4.998, -9.868], [2.288, 4.348, -10.095], [-0.03, 2.011, -8.243], [3.195, 1.918, -8.134], [1.702, 4.769, -8.145], [-1.546, 4.761, -7.948], [0.031, 0.148, -7.521], [4.802, 2.851, -7.532], [0.116, 5.678, -7.485], [1.613, 2.911, -7.49], [0.018, 0.065, -5.539], [4.851, 2.836, -5.542], [0.032, 5.65, -5.5], [1.617, 2.848, -5.527], [1.652, 4.722, -4.905], [3.237, 1.907, -4.906], [-1.604, 4.714, -4.934], [-0.008, 1.924, -4.902], [1.619, 4.675, -2.929], [3.239, 1.87, -2.929], [-1.619, 4.675, -2.929], [0.0, 1.87, -2.929], [0.0, 0.0, -2.296], [4.858, 2.805, -2.296], [0.0, 5.61, -2.296], [1.619, 2.805, -2.296], [0.0, 0.0, -0.316], [4.858, 2.805, -0.316], [0.0, 5.61, -0.316], [1.619, 2.805, -0.316], [1.619, 4.675, 0.316], [3.239, 1.87, 0.316], [-1.619, 4.675, 0.316], [0.0, 1.87, 0.316], [1.619, 4.675, 2.296], [3.239, 1.87, 2.296], [-1.619, 4.675, 2.296], [0.0, 1.87, 2.296], [0.0, 0.0, 2.929], [4.858, 2.805, 2.929], [0.0, 5.61, 2.929], [1.619, 2.805, 2.929], [0.043, -0.01, 4.941], [4.862, 2.81, 4.936], [0.002, 5.622, 4.907], [1.602, 2.836, 4.926], [1.631, 4.725, 5.519], [3.249, 1.891, 5.595], [-1.586, 4.664, 5.618], [-0.016, 1.852, 5.55], [1.947, 2.74, 7.567], [3.352, 0.574, 7.73], [-1.417, 4.755, 7.633], [-1.071, 3.007, 8.461], [1.621, 4.717, 7.58], [0.188, 1.833, 7.572], [4.22, 1.544, 9.304], [3.328, 5.551, 8.244], [3.18, 5.248, 10.209], [-0.536, 3.482, 10.407], [2.617, 1.022, 11.409], [0.882, 5.272, 10.64], [3.684, 3.024, 10.889], [0.588, 1.608, 11.137], [1.768, 3.619, 11.876], [5.046, 1.295, 11.951], [-1.082, 3.816, 12.303], [4.651, 3.705, 12.939], [0.629, 1.61, 13.352], [0.658, 5.422, 13.579], [1.655, 3.484, 13.964], [5.105, 1.67, 14.116], [-1.398, 5.591, 14.22], [-0.228, 3.42, 14.907], [2.766, 5.343, 14.738], [2.969, 1.905, 14.649], [4.371, 4.173, 15.761], [0.034, 5.53, 15.877], [1.116, 1.116, 15.904], [5.064, 1.685, 16.388], [1.836, 3.562, 16.409], [-1.436, 5.412, 17.807], [-0.377, 3.67, 17.084], [3.008, 5.395, 17.056], [2.831, 1.613, 17.197], [0.862, 5.467, 17.893], [0.715, 1.83, 17.912], [3.927, 3.436, 17.881], [-0.34, 3.575, 19.18], [2.912, 5.445, 19.147], [2.896, 1.674, 19.391]]}}], "notes_on_the_results": {"notes": ["in cell 1 one or more of the contact's atoms have at least four O neighbours, as in their oxide, which the mixed layer's thickness can miss; the barrier is that of this reacted interface", "in cell 1 the two interfaces together hold much more O than the semiconductor's formula gives, as the search could add and remove atoms; a real contact with less O to draw on could have another barrier", "at electron barriers under 0.37 eV the Fermi level is inside r²SCAN's own conduction band, whose electrons may hold the barrier up", "in its cell the two crystals have mixed, so the interface isn't abrupt: the barrier there is that of the mixed layer found, and not of the contact's own crystal and face, and the interface energy includes the heat of that reaction, as far as this thin cell and short search let it go", "the search could add or remove atoms at the chemical potentials given, as if from a reservoir, and the interface energy includes what that gained; had the two crystals been their only source, with pure elements left over, the same cells would give −2.20 J/m², or less if those elements reacted in turn"]}, "run_times": ["structure search with the learned potential PET-MAD (109 atoms): 662 s on 16 vCPUs (AMD EPYC).", "r²SCAN relaxation in our DFT code (109 atoms): 114 s on 16 vCPUs (AMD EPYC).", "r²SCAN single point in our DFT code (109 atoms): 826 s on 16 vCPUs (Intel Xeon)."]}